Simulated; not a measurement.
{"formula": "PbNiCo3O8", "space_group": "C2/m", "property": "refractive index and optical absorption", "method": {"name": "r²SCAN+U by independent particles, moved to HSE06's gap, without excitons, local fields, phonons or spin–orbit coupling", "program": "dft", "known_error": "We have no test on magnets, and in our tests on 54 other crystals with direct gaps over 1.2 eV, it missed the refractive index measured below the gap by 3% on average."}, "notes": ["HSE06 can hold up moments and open a false gap in a compound that is really a metal, as many with one d electron or a mixed valence are.", "The onsets share the error of HSE06's gap. In our tests on 44 magnetic insulators of 3d metals, HSE06 missed the measured gap, mostly an edge of absorption, by 0.7 eV on average, and was usually too wide.", "The remaining notes are on the crystal's structure and ground state.", "In our tests on oxides, the gap in r²SCAN with a U missed measured ones by 0.5 eV on average, and was about as often too wide as too narrow.", "r²SCAN+U can choose the wrong magnetic order, or give one to a crystal that really has none.", "With a U, an order of the d orbitals can distort a crystal far more than it really does."], "caution": "Some of these results are doubtful; see the notes after them.", "structure": {"cell": {"a": 9.795, "b": 5.735, "c": 6.265, "beta": 122.1}, "sites": [["Pb", "2a", 0, 0, 0], ["Ni", "2d", 0, 0.5, 0.5], ["Co", "2c", 0, 0, 0.5], ["Co", "4f", 0.25, 0.25, 0.5], ["O", "4i", 0.2228, 0, 0.6756], ["O", "4i", 0.2568, 0, 0.3063], ["O", "8j", 0.0211, 0.2343, 0.3062]], "relaxed_in": "r²SCAN+U (U = 2.4 eV on Ni and 2.3 eV on Co)", "starting_structure": "a calculated one, made by putting other elements into a structure from the Materials Project or the Crystallography Open Database and relaxing it with the learned potential PET-OMat"}, "values": {"refractive_index_at_long_wavelengths": 2.68, "electronic_permittivity": 7.17, "refractive_index_at_589_nm": 3.43, "refractive_index_at_589_nm_by_polarisation": {"nearly perpendicular to the ac plane": 3.0, "at 10° from c": 3.12, "nearly perpendicular to the bc plane": 4.08}, "birefringence_at_long_wavelengths": 0.24, "birefringence_at_589_nm": 1.078, "abbe_number": null, "onset_of_direct_absorption_at_1_per_μm_eV": 1.98, "onset_above_band_gap_eV": 0.72, "onset_of_direct_absorption_at_10_per_μm_eV": 2.18, "direct_absorption_at_589_nm_per_μm": 4.6, "efficiency_of_an_ideal_solar_cell_0.5_μm_thick_by_direct_absorption_percent": 17.7}, "ground_state": {"method": "r²SCAN+U", "program": "dft", "energy_above_hull_meV_per_atom": 78, "magnetic_order": "antiferromagnetic"}, "notes_on_the_results": {"notes": ["Every transition is moved up by 0.70 eV, which makes the least direct gap 1.26 eV, as in HSE06. That is also its band gap.", "The transition across r²SCAN+U's least direct gap is forbidden or nearly so: its Kane energy 2|p|²/m is under 0.01 eV. The first transition at that point whose mean Kane energy is 1 eV or more lies 2.89 eV higher.", "Direct absorption that is under 1 per μm, but can still matter in a thick piece, begins at the least direct gap of 1.26 eV.", "Some polarisation reaches 1 per μm at 1.84 eV, and at 2.01 eV all of them do, a spread of 0.16 eV. The first polarisation lies at 20° from b and the last at 22° from c, 88° apart.", "Up to 8 eV, the mean ε₂, smoothed by 0.1 eV, has peaks of 8.5 at 3.2 eV and 7.0 at 4.8 eV.", "Light of 589 nm lies above the direct gap, so the index there is the real part of a complex one, which we haven't tested and which can change fast with the wavelength. The mean index rises by 0.5067 from 656 to 486 nm, for an Abbe number of 4.8, which doesn't count, since the crystal absorbs at or near those wavelengths.", "Sunlight (AM1.5G) offers 36.9 mA/cm² above the band gap of 1.26 eV, of which a film 500 nm thick on a mirror, with no reflection at its front, absorbs 20.1. With only the radiative loss of a perfect absorber with that gap, a film's efficiency would be 17.7%. That is as uncertain as the absorption near the edge.", "The shift exceeds the gap that it corrects, so the strength of the absorption near the edge is uncertain. Where that absorption is strong, the index is uncertain too, even at long wavelengths. In a magnet one shift for all transitions is crude, and those within an ion's own shell, which colour many such crystals, are missing. If p, d or f levels of Pb form a band edge, spin–orbit coupling mixes them, which can brighten a weak or forbidden transition, though not one that parity forbids, and can shrink the spread between polarisations.", "The remaining notes are on the crystal's structure and ground state.", "The crystal's relaxation began in space group R-3m with 13 atoms in the primitive cell, and didn't keep that symmetry.", "The ground state's band edges weren't searched for again with spin–orbit coupling, so its gap with that may be too wide."]}, "run_times": {"this_property": ["HSE06 single point with band energies (52 atoms, 16 k-points, bands at 5 k-points, spin-polarised): 6.0 min on 32 vCPUs (Intel Xeon).", "r²SCAN+U single point with independent-particle optics (52 atoms, 72 k-points, 479 bands, k·p interpolation between the k-points, spin-polarised): 16 min on 16 vCPUs (Intel Xeon).", "r²SCAN+U single point with independent-particle optics (52 atoms, 72 k-points, 1 k-point for the optics, 144 empty bands, spin-polarised): 6.2 min on 16 vCPUs (AMD EPYC).", "Together these used 9.2 vCPU-hours."]}}